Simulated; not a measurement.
{"formula": "FeSb2O4", "space_group": "P4_2/mbc", "property": "the optical frequencies, with the atoms that move in each", "method": {"name": "lattice dynamics at Γ, starting from the crystal as relaxed in vdW-DF-cx", "program": "VASP 6.6.1", "run_in": "vdW-DF-cx", "as_run": ["VASP calculated the vibrations at Γ from displacements in vdW-DF-cx, for the relaxed crystal, in its magnetic order."], "in_general": "The harmonic frequencies at the zone centre of the primitive cell are calculated in the ground state's own method and magnetic order, for a metal or an insulator. They leave out the longitudinal shift, anharmonicity and the rest of the zone, so they can't show that a crystal is stable. Against 15 or more crystals' measurements, r²SCAN's and HSE06's highest frequency was typically 2 or 3% off, more if soft. Our DFT code gives the force constants, or VASP the forces on displaced atoms, from which our own scripts take them. The scripts impose the crystal's symmetry and the acoustic sum rule, and find the modes.", "caveats": ["The ground state's runs didn't search the filling of the open d or f shell, so a state of lower energy, perhaps with a gap, may have been missed."]}, "notes": ["VASP calculated the vibrations at Γ from displacements in vdW-DF-cx, for the relaxed crystal, in its magnetic order."], "caution": "Some of these results are doubtful; see the notes after them.", "values": {"lowest_optical_vibration_at_Γ_in_cm⁻¹": -114, "highest_vibration_at_Γ_without_the_longitudinal_shift_in_cm⁻¹": 632}, "structure": {"cell": {"a": 8.47, "c": 5.795}, "sites": [["Fe", "4d", 0, 0.5, 0.25], ["Sb", "8h", 0.1602, 0.1661, 0], ["O", "8g", 0.1717, 0.6717, 0.25], ["O", "8h", 0.1468, 0.4002, 0]], "relaxed_in": "vdW-DF-cx", "starting_structure": "a measured one from the Crystallography Open Database"}, "notes_on_the_results": {"notes": ["Optical vibrations at Γ in cm⁻¹, each with the element that has the largest share of its kinetic energy: 114i (61% Fe), 72i (71% Fe), 49i (81% Sb), 51 (×2, 80% Sb), 54 (61% Sb), 64 (71% Sb), 76 (×2, 82% Sb), 82 (59% O), 91 (×2, 77% Sb), 98 (×2, 83% O), 100 (55% Sb), 102 (87% Sb), 108 (59% O), 118 (85% Sb), 120 (×2, 68% Sb), 120 (86% Sb), 125 (×2, 57% Sb), 132 (54% Fe), 141 (81% Sb), 155 (53% O), 161 (×2, 50% O), 164 (90% Sb), 177 (87% Sb), 179 (95% Sb), 192 (×2, 91% Fe), 203 (56% O), 231 (×2, 63% O), 233 (92% O), 235 (×2, 42% Fe), 249 (×2, 42% Fe), 266 (×2, 68% O), 285 (78% O), 307 (×2, 65% O), 314 (76% O), 315 (76% O), 319 (91% O), 320 (74% O), 335 (84% O), 348 (×2, 51% O), 356 (83% O), 373 (×2, 92% O), 374 (99% O), 427 (92% O), 444 (×2, 90% O), 455 (96% O), 466 (×2, 95% O), 475 (94% O), 483 (98% O), 519 (94% O), 519 (94% O), 521 (×2, 95% O), 522 (94% O), 542 (×2, 94% O), 555 (94% O), 557 (×2, 93% O), 561 (97% O), 595 (93% O), 621 (97% O), 630 (96% O), 632 (×2, 95% O).", "An imaginary frequency means that in vdW-DF-cx the crystal would distort along that vibration. Moving the atoms along the vibration at 114i cm⁻¹ would lower the space group to P4_2/m.", "With an imaginary vibration, no element's frequency in step with its copies is given, nor the root mean square of all."], "on_the_method": {"caveats": ["An imaginary frequency means that in vdW-DF-cx the crystal would distort along that vibration."]}}, "run_times": {"this_calculation": ["VASP, vdW-DF-cx forces in one displaced cell for Γ phonons, 13 runs (28 atoms, 250 k-points, spin-polarised): 81 min to 4.1 h each on 16 vCPUs, summing to 33 h."]}}